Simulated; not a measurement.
{"material": "amorphous Si₀.₈Sn₀.₂O₂ on 4H-SiC", "family": "amorphous insulators on GaN and silicon carbide", "design": {"channel": "4H-SiC", "host": "Si", "guest": "Sn", "share": 0.2, "nitrogen": 0}, "what": "one periodic stack of amorphous Si₀.₈Sn₀.₂O₂ and 4H-SiC(0001), with two interfaces", "formula": "Sn7C120H24O82Si148", "method": "Quenched from the melt with the learned potential PET-MAD, and partly relaxed in r²SCAN with the channel's inner planes held. The barriers use this stack's line-up, HSE06 edges for the channel, and dielectric-dependent PBE0 edges for the vibrating glass. The channel is two mirrored halves, whose backs are capped with hydrogen and face each other across a gap.", "check_against_measurements": {"summary": "Barriers for holes were compared with 18 photoemission values from three groups, mostly of simple oxides on GaN. A change of insulator within one group's values was 0.63 eV off, against 1.03 eV for predicting no change, but among the metal oxides alone it was hardly better than predicting no change. Barriers for electrons failed the same check (1.6 eV off, no better than no change), and oxynitrides, the interface's own dipole and the other properties are unchecked.", "properties": {"barrier for holes": {"bar": "missed, with an error in a change of 0.63 eV, where 0.5 was allowed and predicting no change gives 1.03", "least_change_taken_as_resolved": "0.65 eV"}}, "failed": {"barrier for electrons": "an error in a change of 1.63 eV, against a bar of 0.50 and 1.60 for predicting no change"}}, "known_limit": "Against 12 measured cases on GaN and SiC, ten of this method's conduction edges were within about 0.8 eV, as often high as low. MgO's was about 3 eV too low, and that of an oxide of Al and Ti 1.5 eV too high. So a change in the barrier for electrons between insulators was no better than predicting none.", "caveats": ["By our own rule, a cell is partly crystallised if its cations' strongest Bragg peak is over half a perfect crystal's. Glassy ones have 0.15 to 0.4 of it, and some lie between.", "The hybrid's gaps of these glasses can miss those of real films by about 2 eV either way. Silica's is 9.9 eV against a measured 8.9 (Afanas'ev and Stesmans, 2000), and MgO's barriers on GaN are 2.3 eV for holes and 0.1 for electrons, against a measured 1.2 and 2.8 (Supardan and colleagues, 2019)."], "against_photoemission": "This very pair wasn't compared. In the check's SiO₂ on 4H-SiC, the insulator's conduction edge over the channel's valence edge is 0.13 eV above one group's measured value, and the barrier for holes is 0.88 eV above one group's measured value. This design may miss by another amount.", "quench_ps": 13.8, "partly_crystallised": false, "strongest_bragg_peak_of_the_cations": 0.263, "barriers_ev": {"electrons": 0.934, "holes": 3.267}, "r2scan_gap_at_one_k_point_ev": 2.293, "largest_force_left_ev_angstrom": 0.152, "structure_from_learned_potential": {"lattice_angstrom": [[9.228, 5.328, 0.0], [-9.228, 5.328, 0.0], [0.0, 0.0, 46.096]], "sites_fractional": [["Si", 0.9935, 0.4965, 0.5939], ["Si", 0.1713, 0.8325, 0.5951], ["Si", 0.0063, 0.0009, 0.5949], ["Si", 0.1618, 0.3338, 0.594], ["Si", 0.3303, 0.6682, 0.5964], ["Si", 0.3326, 0.1693, 0.5908], ["Si", 0.5007, 0.5026, 0.5944], ["Si", 0.6666, 0.8309, 0.5949], ["Si", 0.5017, 0.0019, 0.5943], ["Si", 0.6634, 0.3299, 0.5943], ["Si", 0.828, 0.6651, 0.5952], ["Si", 0.8334, 0.1658, 0.5947], ["C", 0.1645, 0.6647, 0.5812], ["C", 0.3339, 0.0005, 0.5803], ["C", 0.1652, 0.1676, 0.5798], ["C", 0.3323, 0.5019, 0.5822], ["C", 0.4994, 0.8332, 0.582], ["C", 0.4996, 0.3356, 0.5802], ["C", 0.6658, 0.6668, 0.5797], ["C", 0.8362, 0.9983, 0.5821], ["C", 0.6672, 0.1657, 0.5805], ["C", 0.8288, 0.4996, 0.5811], ["C", 0.0015, 0.8316, 0.5827], ["C", 0.9967, 0.3327, 0.58], ["Si", 0.1664, 0.6662, 0.5401], ["Si", 0.3334, 0.9996, 0.5395], ["Si", 0.1657, 0.1667, 0.5393], ["Si", 0.3333, 0.501, 0.5405], ["Si", 0.4998, 0.833, 0.5404], ["Si", 0.5004, 0.3343, 0.5395], ["Si", 0.6665, 0.6666, 0.5396], ["Si", 0.834, 0.9995, 0.5404], ["Si", 0.667, 0.1665, 0.5399], ["Si", 0.8322, 0.4999, 0.5401], ["Si", 0.0001, 0.8328, 0.5405], ["Si", 0.9991, 0.3332, 0.5397], ["C", 0.1667, 0.5, 0.5263], ["C", 0.3333, 0.8333, 0.5263], ["C", 0.1667, 1.0, 0.5263], ["C", 0.3333, 0.3333, 0.5263], ["C", 0.5, 0.6667, 0.5263], ["C", 0.5, 0.1667, 0.5263], ["C", 0.6667, 0.5, 0.5263], ["C", 0.8333, 0.8333, 0.5263], ["C", 0.6667, 1.0, 0.5263], ["C", 0.8333, 0.3333, 0.5263], ["C", 0.0, 0.6667, 0.5263], ["C", 0.0, 0.1667, 0.5263], ["Si", 0.1667, 0.5, 0.4853], ["Si", 0.3333, 0.8333, 0.4853], ["Si", 0.1667, 1.0, 0.4853], ["Si", 0.3333, 0.3333, 0.4853], ["Si", 0.5, 0.6667, 0.4853], ["Si", 0.5, 0.1667, 0.4853], ["Si", 0.6667, 0.5, 0.4853], ["Si", 0.8333, 0.8333, 0.4853], ["Si", 0.6667, 1.0, 0.4853], ["Si", 0.8333, 0.3333, 0.4853], ["Si", 0.0, 0.6667, 0.4853], ["Si", 0.0, 0.1667, 0.4853], ["C", 0.1667, 0.6667, 0.4716], ["C", 0.3333, 0.0, 0.4716], ["C", 0.1667, 0.1667, 0.4716], ["C", 0.3333, 0.5, 0.4716], ["C", 0.5, 0.8333, 0.4716], ["C", 0.5, 0.3333, 0.4716], ["C", 0.6667, 0.6667, 0.4716], ["C", 0.8333, 0.0, 0.4716], ["C", 0.6667, 0.1667, 0.4716], ["C", 0.8333, 0.5, 0.4716], ["C", 0.0, 0.8333, 0.4716], ["C", 0.0, 0.3333, 0.4716], ["Si", 0.1667, 0.6667, 0.4306], ["Si", 0.3333, 0.0, 0.4306], ["Si", 0.1667, 0.1667, 0.4306], ["Si", 0.3333, 0.5, 0.4306], ["Si", 0.5, 0.8333, 0.4306], ["Si", 0.5, 0.3333, 0.4306], ["Si", 0.6667, 0.6667, 0.4306], ["Si", 0.8333, 0.0, 0.4306], ["Si", 0.6667, 0.1667, 0.4306], ["Si", 0.8333, 0.5, 0.4306], ["Si", 0.0, 0.8333, 0.4306], ["Si", 0.0, 0.3333, 0.4306], ["C", 1.0, 0.5, 0.4171], ["C", 0.1667, 0.8333, 0.4171], ["C", 0.0, 0.0, 0.4171], ["C", 0.1667, 0.3333, 0.4171], ["C", 0.3333, 0.6667, 0.4171], ["C", 0.3333, 0.1667, 0.4171], ["C", 0.5, 0.5, 0.4171], ["C", 0.6667, 0.8333, 0.4171], ["C", 0.5, 1.0, 0.4171], ["C", 0.6667, 0.3333, 0.4171], ["C", 0.8333, 0.6667, 0.4171], ["C", 0.8333, 0.1667, 0.4171], ["Si", 1.0, 0.5, 0.376], ["Si", 0.1667, 0.8333, 0.376], ["Si", 0.0, 0.0, 0.376], ["Si", 0.1667, 0.3333, 0.376], ["Si", 0.3333, 0.6667, 0.376], ["Si", 0.3333, 0.1667, 0.376], ["Si", 0.5, 0.5, 0.376], ["Si", 0.6667, 0.8333, 0.376], ["Si", 0.5, 1.0, 0.376], ["Si", 0.6667, 0.3333, 0.376], ["Si", 0.8333, 0.6667, 0.376], ["Si", 0.8333, 0.1667, 0.376], ["C", 0.1667, 0.6667, 0.3623], ["C", 0.3333, 0.0, 0.3623], ["C", 0.1667, 0.1667, 0.3623], ["C", 0.3333, 0.5, 0.3623], ["C", 0.5, 0.8333, 0.3623], ["C", 0.5, 0.3333, 0.3623], ["C", 0.6667, 0.6667, 0.3623], ["C", 0.8333, 0.0, 0.3623], ["C", 0.6667, 0.1667, 0.3623], ["C", 0.8333, 0.5, 0.3623], ["C", 0.0, 0.8333, 0.3623], ["C", 0.0, 0.3333, 0.3623], ["H", 0.1667, 0.6667, 0.3391], ["H", 0.3333, 0.0, 0.3391], ["H", 0.1667, 0.1667, 0.3391], ["H", 0.3333, 0.5, 0.3391], ["H", 0.5, 0.8333, 0.3391], ["H", 0.5, 0.3333, 0.3391], ["H", 0.6667, 0.6667, 0.3391], ["H", 0.8333, 0.0, 0.3391], ["H", 0.6667, 0.1667, 0.3391], ["H", 0.8333, 0.5, 0.3391], ["H", 0.0, 0.8333, 0.3391], ["H", 0.0, 0.3333, 0.3391], ["Si", 0.0052, 0.506, 0.9996], ["Si", 0.1666, 0.8315, 0.9986], ["Si", 0.9973, 0.0028, 0.0005], ["Si", 0.1723, 0.3371, 0.0002], ["Si", 0.3436, 0.6764, 0.9984], ["Si", 0.3216, 0.1617, 0.0004], ["Si", 0.5052, 0.509, 0.0025], ["Si", 0.6728, 0.8413, 0.9999], ["Si", 0.5007, 0.0125, 0.9967], ["Si", 0.6617, 0.339, 0.9997], ["Si", 0.8353, 0.6704, 0.0013], ["Si", 0.836, 0.1751, 0.0007], ["C", 0.1724, 0.6704, 0.0132], ["C", 0.3317, 0.0002, 0.0124], ["C", 0.1624, 0.1681, 0.0148], ["C", 0.3364, 0.5073, 0.0134], ["C", 0.5056, 0.8448, 0.0118], ["C", 0.4935, 0.333, 0.0138], ["C", 0.6715, 0.675, 0.015], ["C", 0.8343, 0.0066, 0.0143], ["C", 0.6663, 0.1734, 0.0125], ["C", 0.8341, 0.5016, 0.0133], ["C", 0.0032, 0.8374, 0.0132], ["C", 0.0051, 0.3396, 0.0131], ["Si", 0.1681, 0.6673, 0.0543], ["Si", 0.3331, 0.9995, 0.054], ["Si", 0.1657, 0.1668, 0.0551], ["Si", 0.3334, 0.5015, 0.0546], ["Si", 0.5009, 0.8359, 0.0537], ["Si", 0.4985, 0.3327, 0.0547], ["Si", 0.6678, 0.6686, 0.0553], ["Si", 0.8334, 0.001, 0.0549], ["Si", 0.666, 0.1674, 0.0541], ["Si", 0.8334, 0.4998, 0.0545], ["Si", 0.001, 0.8342, 0.0545], ["Si", 0.0011, 0.3345, 0.0545], ["C", 0.1667, 0.5, 0.0682], ["C", 0.3333, 0.8333, 0.0682], ["C", 0.1667, 1.0, 0.0682], ["C", 0.3333, 0.3333, 0.0682], ["C", 0.5, 0.6667, 0.0682], ["C", 0.5, 0.1667, 0.0682], ["C", 0.6667, 0.5, 0.0682], ["C", 0.8333, 0.8333, 0.0682], ["C", 0.6667, 1.0, 0.0682], ["C", 0.8333, 0.3333, 0.0682], ["C", 0.0, 0.6667, 0.0682], ["C", 0.0, 0.1667, 0.0682], ["Si", 0.1667, 0.5, 0.1092], ["Si", 0.3333, 0.8333, 0.1092], ["Si", 0.1667, 1.0, 0.1092], ["Si", 0.3333, 0.3333, 0.1092], ["Si", 0.5, 0.6667, 0.1092], ["Si", 0.5, 0.1667, 0.1092], ["Si", 0.6667, 0.5, 0.1092], ["Si", 0.8333, 0.8333, 0.1092], ["Si", 0.6667, 1.0, 0.1092], ["Si", 0.8333, 0.3333, 0.1092], ["Si", 0.0, 0.6667, 0.1092], ["Si", 0.0, 0.1667, 0.1092], ["C", 0.1667, 0.6667, 0.1229], ["C", 0.3333, 0.0, 0.1229], ["C", 0.1667, 0.1667, 0.1229], ["C", 0.3333, 0.5, 0.1229], ["C", 0.5, 0.8333, 0.1229], ["C", 0.5, 0.3333, 0.1229], ["C", 0.6667, 0.6667, 0.1229], ["C", 0.8333, 0.0, 0.1229], ["C", 0.6667, 0.1667, 0.1229], ["C", 0.8333, 0.5, 0.1229], ["C", 0.0, 0.8333, 0.1229], ["C", 0.0, 0.3333, 0.1229], ["Si", 0.1667, 0.6667, 0.1639], ["Si", 0.3333, 0.0, 0.1639], ["Si", 0.1667, 0.1667, 0.1639], ["Si", 0.3333, 0.5, 0.1639], ["Si", 0.5, 0.8333, 0.1639], ["Si", 0.5, 0.3333, 0.1639], ["Si", 0.6667, 0.6667, 0.1639], ["Si", 0.8333, 0.0, 0.1639], ["Si", 0.6667, 0.1667, 0.1639], ["Si", 0.8333, 0.5, 0.1639], ["Si", 0.0, 0.8333, 0.1639], ["Si", 0.0, 0.3333, 0.1639], ["C", 1.0, 0.5, 0.1774], ["C", 0.1667, 0.8333, 0.1774], ["C", 0.0, 0.0, 0.1774], ["C", 0.1667, 0.3333, 0.1774], ["C", 0.3333, 0.6667, 0.1774], ["C", 0.3333, 0.1667, 0.1774], ["C", 0.5, 0.5, 0.1774], ["C", 0.6667, 0.8333, 0.1774], ["C", 0.5, 1.0, 0.1774], ["C", 0.6667, 0.3333, 0.1774], ["C", 0.8333, 0.6667, 0.1774], ["C", 0.8333, 0.1667, 0.1774], ["Si", 1.0, 0.5, 0.2185], ["Si", 0.1667, 0.8333, 0.2185], ["Si", 0.0, 0.0, 0.2185], ["Si", 0.1667, 0.3333, 0.2185], ["Si", 0.3333, 0.6667, 0.2185], ["Si", 0.3333, 0.1667, 0.2185], ["Si", 0.5, 0.5, 0.2185], ["Si", 0.6667, 0.8333, 0.2185], ["Si", 0.5, 1.0, 0.2185], ["Si", 0.6667, 0.3333, 0.2185], ["Si", 0.8333, 0.6667, 0.2185], ["Si", 0.8333, 0.1667, 0.2185], ["C", 0.1667, 0.6667, 0.2322], ["C", 0.3333, 0.0, 0.2322], ["C", 0.1667, 0.1667, 0.2322], ["C", 0.3333, 0.5, 0.2322], ["C", 0.5, 0.8333, 0.2322], ["C", 0.5, 0.3333, 0.2322], ["C", 0.6667, 0.6667, 0.2322], ["C", 0.8333, 0.0, 0.2322], ["C", 0.6667, 0.1667, 0.2322], ["C", 0.8333, 0.5, 0.2322], ["C", 0.0, 0.8333, 0.2322], ["C", 0.0, 0.3333, 0.2322], ["H", 0.1667, 0.6667, 0.2554], ["H", 0.3333, 0.0, 0.2554], ["H", 0.1667, 0.1667, 0.2554], ["H", 0.3333, 0.5, 0.2554], ["H", 0.5, 0.8333, 0.2554], ["H", 0.5, 0.3333, 0.2554], ["H", 0.6667, 0.6667, 0.2554], ["H", 0.8333, 0.0, 0.2554], ["H", 0.6667, 0.1667, 0.2554], ["H", 0.8333, 0.5, 0.2554], ["H", 0.0, 0.8333, 0.2554], ["H", 0.0, 0.3333, 0.2554], ["O", 0.3931, 0.1899, 0.8489], ["O", 0.9956, 0.3699, 0.6779], ["O", 0.6786, 0.5105, 0.72], ["Sn", 0.4946, 0.1552, 0.6528], ["Si", 0.836, 0.6629, 0.9311], ["Sn", 0.0673, 0.2463, 0.8282], ["O", 0.1478, 0.5087, 0.7454], ["O", 0.8765, 0.543, 0.8358], ["Si", 0.4989, 0.7179, 0.7576], ["O", 0.974, 0.4871, 0.6286], ["O", 0.8691, 0.8321, 0.8073], ["O", 0.0861, 0.0757, 0.8311], ["Si", 0.8735, 0.0698, 0.7178], ["Si", 0.7211, 0.3986, 0.8356], ["O", 0.8515, 0.1113, 0.8033], ["O", 0.3732, 0.6934, 0.9634], ["O", 0.7047, 0.2823, 0.7215], ["Si", 0.0831, 0.6225, 0.7453], ["O", 0.233, 0.4311, 0.8866], ["O", 0.276, 0.1336, 0.9658], ["O", 0.6844, 0.5241, 0.9218], ["O", 0.8437, 0.81, 0.921], ["O", 0.6649, 0.8089, 0.6302], ["O", 0.8329, 0.0382, 0.9216], ["Si", 0.66, 0.6648, 0.6445], ["O", 0.8955, 0.044, 0.6843], ["O", 0.0192, 0.5208, 0.9642], ["Si", 0.7831, 0.4497, 0.7112], ["Si", 0.0566, 0.3401, 0.7544], ["Si", 0.6269, 0.1219, 0.7347], ["O", 0.6464, 0.3147, 0.629], ["O", 0.0423, 0.0159, 0.6315], ["O", 0.6443, 0.1315, 0.7698], ["O", 0.1795, 0.2032, 0.6725], ["O", 0.2156, 0.6624, 0.9207], ["O", 0.842, 0.1887, 0.966], ["Si", 0.5676, 0.4319, 0.9465], ["Si", 0.2547, 0.7591, 0.6539], ["Si", 0.9725, 0.4937, 0.6637], ["O", 0.7421, 0.2763, 0.8182], ["O", 0.6385, 0.3494, 0.9645], ["O", 0.8048, 0.6665, 0.6307], ["Si", 0.0895, 0.2852, 0.8967], ["O", 0.2837, 0.7269, 0.8239], ["Si", 0.8378, 0.9236, 0.9431], ["O", 0.9853, 0.3185, 0.9176], ["O", 0.8387, 0.6685, 0.9663], ["O", 0.3997, 0.5856, 0.7792], ["O", 0.3056, 0.3674, 0.8269], ["O", 0.3288, 0.1696, 0.6271], ["O", 0.603, 0.8528, 0.7786], ["O", 0.9982, 0.2349, 0.7265], ["O", 0.0494, 0.6535, 0.7772], ["Sn", 0.3428, 0.2573, 0.7016], ["O", 0.4591, 0.6227, 0.8552], ["O", 0.6605, 0.3344, 0.868], ["O", 0.15, 0.3269, 0.6286], ["Si", 0.5853, 0.583, 0.7102], ["O", 0.4535, 0.6348, 0.9119], ["O", 0.5195, 0.5219, 0.6299], ["O", 0.1019, 0.9998, 0.7797], ["O", 0.1381, 0.269, 0.7745], ["O", 0.4211, 0.7664, 0.7337], ["Sn", 0.0742, 0.6453, 0.819], ["O", 0.3661, 0.8458, 0.6807], ["Si", 0.4092, 0.5227, 0.8839], ["O", 0.4104, 0.3357, 0.9327], ["Sn", 0.8087, 0.927, 0.78], ["Si", 0.3554, 0.8516, 0.7166], ["O", 0.1086, 0.4466, 0.8202], ["O", 0.1443, 0.1897, 0.9161], ["O", 0.159, 0.8055, 0.9631], ["O", 0.9188, 0.3291, 0.7719], ["Si", 0.1916, 0.0867, 0.6508], ["Sn", 0.3371, 0.5771, 0.8202], ["O", 0.9343, 0.5425, 0.7274], ["O", 0.9957, 0.2105, 0.8682], ["O", 0.279, 0.0409, 0.6732], ["O", 0.8322, 0.1584, 0.6297], ["Si", 0.4124, 0.2972, 0.8217], ["O", 0.468, 0.4069, 0.8822], ["O", 0.1906, 0.7742, 0.7282], ["O", 0.1921, 0.3292, 0.965], ["O", 0.973, 0.653, 0.9203], ["O", 0.6063, 0.6884, 0.7371], ["O", 0.3195, 0.6827, 0.632], ["O", 0.4952, 0.0426, 0.9616], ["O", 0.979, 0.9968, 0.9649], ["Si", 0.7831, 0.2129, 0.791], ["O", 0.2496, 0.1599, 0.7364], ["O", 0.4576, 0.0254, 0.7246], ["O", 0.5338, 0.5312, 0.9679], ["O", 0.1109, 0.6486, 0.6714], ["O", 0.8884, 0.9634, 0.7408], ["Si", 0.4915, 0.2654, 0.8782], ["O", 0.4141, 0.4637, 0.7074], ["Sn", 0.993, 0.2109, 0.6576], ["Si", 0.2151, 0.164, 0.7699], ["Si", 0.247, 0.2399, 0.9445], ["O", 0.1051, 0.8401, 0.8278], ["O", 0.8226, 0.4737, 0.6768], ["Si", 0.0449, 0.9316, 0.8128], ["O", 0.6912, 0.1753, 0.9202], ["O", 0.3585, 0.2226, 0.7899], ["O", 0.7112, 0.0445, 0.7217], ["O", 0.6481, 0.6659, 0.6791], ["O", 0.1953, 0.8403, 0.6307], ["O", 0.695, 0.8513, 0.9644], ["O", 0.522, 0.2891, 0.6834], ["Si", 0.8391, 0.1873, 0.931], ["Si", 0.386, 0.7236, 0.928], ["O", 0.4959, 0.0007, 0.6301], ["Si", 0.0951, 0.6599, 0.942], ["Si", 0.5212, 0.0619, 0.9256], ["O", 0.4705, 0.8937, 0.9176], ["O", 0.4538, 0.1406, 0.9041], ["O", 0.5876, 0.4109, 0.8197]]}, "structure_after_r2scan": {"lattice_angstrom": [[9.228, 5.328, 0.0], [-9.228, 5.328, 0.0], [0.0, 0.0, 46.096]], "sites_fractional": [["Si", 0.9927, 0.493, 0.5939], ["Si", 0.1699, 0.8293, 0.5951], ["Si", 0.0052, 0.9978, 0.5947], ["Si", 0.1612, 0.3299, 0.594], ["Si", 0.3282, 0.6642, 0.5962], ["Si", 0.3317, 0.1664, 0.5909], ["Si", 0.4996, 0.4992, 0.5943], ["Si", 0.6652, 0.8272, 0.5955], ["Si", 0.5009, 0.9986, 0.5943], ["Si", 0.6628, 0.3278, 0.5941], ["Si", 0.8275, 0.6623, 0.5952], ["Si", 0.8325, 0.1632, 0.595], ["C", 0.1631, 0.6618, 0.5812], ["C", 0.3331, 0.998, 0.5805], ["C", 0.1646, 0.1645, 0.5798], ["C", 0.3312, 0.4989, 0.5823], ["C", 0.4985, 0.83, 0.5823], ["C", 0.4985, 0.3328, 0.5802], ["C", 0.6652, 0.6644, 0.5799], ["C", 0.8347, 0.9954, 0.5825], ["C", 0.6667, 0.1632, 0.5806], ["C", 0.8287, 0.4974, 0.5812], ["C", 0.0005, 0.8289, 0.5827], ["C", 0.9963, 0.3299, 0.5801], ["Si", 0.166, 0.6656, 0.5401], ["Si", 0.3333, 0.9992, 0.5396], ["Si", 0.1657, 0.1662, 0.5393], ["Si", 0.333, 0.5003, 0.5405], ["Si", 0.4998, 0.8325, 0.5405], ["Si", 0.5002, 0.3339, 0.5395], ["Si", 0.6664, 0.6663, 0.5397], ["Si", 0.8337, 0.9989, 0.5405], ["Si", 0.667, 0.1661, 0.5399], ["Si", 0.8321, 0.4996, 0.5401], ["Si", 0.9999, 0.8322, 0.5405], ["Si", 0.9991, 0.3327, 0.5397], ["C", 0.1667, 0.5, 0.5263], ["C", 0.3333, 0.8333, 0.5263], ["C", 0.1667, 1.0, 0.5263], ["C", 0.3333, 0.3333, 0.5263], ["C", 0.5, 0.6667, 0.5263], ["C", 0.5, 0.1667, 0.5263], ["C", 0.6667, 0.5, 0.5263], ["C", 0.8333, 0.8333, 0.5263], ["C", 0.6667, 1.0, 0.5263], ["C", 0.8333, 0.3333, 0.5263], ["C", 0.0, 0.6667, 0.5263], ["C", 0.0, 0.1667, 0.5263], ["Si", 0.1667, 0.5, 0.4853], ["Si", 0.3333, 0.8333, 0.4853], ["Si", 0.1667, 1.0, 0.4853], ["Si", 0.3333, 0.3333, 0.4853], ["Si", 0.5, 0.6667, 0.4853], ["Si", 0.5, 0.1667, 0.4853], ["Si", 0.6667, 0.5, 0.4853], ["Si", 0.8333, 0.8333, 0.4853], ["Si", 0.6667, 1.0, 0.4853], ["Si", 0.8333, 0.3333, 0.4853], ["Si", 0.0, 0.6667, 0.4853], ["Si", 0.0, 0.1667, 0.4853], ["C", 0.1667, 0.6667, 0.4716], ["C", 0.3333, 0.0, 0.4716], ["C", 0.1667, 0.1667, 0.4716], ["C", 0.3333, 0.5, 0.4716], ["C", 0.5, 0.8333, 0.4716], ["C", 0.5, 0.3333, 0.4716], ["C", 0.6667, 0.6667, 0.4716], ["C", 0.8333, 0.0, 0.4716], ["C", 0.6667, 0.1667, 0.4716], ["C", 0.8333, 0.5, 0.4716], ["C", 0.0, 0.8333, 0.4716], ["C", 0.0, 0.3333, 0.4716], ["Si", 0.1667, 0.6667, 0.4306], ["Si", 0.3333, 0.0, 0.4306], ["Si", 0.1667, 0.1667, 0.4306], ["Si", 0.3333, 0.5, 0.4306], ["Si", 0.5, 0.8333, 0.4306], ["Si", 0.5, 0.3333, 0.4306], ["Si", 0.6667, 0.6667, 0.4306], ["Si", 0.8333, 0.0, 0.4306], ["Si", 0.6667, 0.1667, 0.4306], ["Si", 0.8333, 0.5, 0.4306], ["Si", 0.0, 0.8333, 0.4306], ["Si", 0.0, 0.3333, 0.4306], ["C", 1.0, 0.5, 0.4171], ["C", 0.1667, 0.8333, 0.4171], ["C", 0.0, 0.0, 0.4171], ["C", 0.1667, 0.3333, 0.4171], ["C", 0.3333, 0.6667, 0.4171], ["C", 0.3333, 0.1667, 0.4171], ["C", 0.5, 0.5, 0.4171], ["C", 0.6667, 0.8333, 0.4171], ["C", 0.5, 1.0, 0.4171], ["C", 0.6667, 0.3333, 0.4171], ["C", 0.8333, 0.6667, 0.4171], ["C", 0.8333, 0.1667, 0.4171], ["Si", 1.0, 0.5, 0.376], ["Si", 0.1667, 0.8333, 0.376], ["Si", 0.0, 0.0, 0.376], ["Si", 0.1667, 0.3333, 0.376], ["Si", 0.3333, 0.6667, 0.376], ["Si", 0.3333, 0.1667, 0.376], ["Si", 0.5, 0.5, 0.376], ["Si", 0.6667, 0.8333, 0.376], ["Si", 0.5, 1.0, 0.376], ["Si", 0.6667, 0.3333, 0.376], ["Si", 0.8333, 0.6667, 0.376], ["Si", 0.8333, 0.1667, 0.376], ["C", 0.1667, 0.6667, 0.3623], ["C", 0.3333, 0.0, 0.3623], ["C", 0.1667, 0.1667, 0.3623], ["C", 0.3333, 0.5, 0.3623], ["C", 0.5, 0.8333, 0.3623], ["C", 0.5, 0.3333, 0.3623], ["C", 0.6667, 0.6667, 0.3623], ["C", 0.8333, 0.0, 0.3623], ["C", 0.6667, 0.1667, 0.3623], ["C", 0.8333, 0.5, 0.3623], ["C", 0.0, 0.8333, 0.3623], ["C", 0.0, 0.3333, 0.3623], ["H", 0.1667, 0.6667, 0.3391], ["H", 0.3333, 0.0, 0.3391], ["H", 0.1667, 0.1667, 0.3391], ["H", 0.3333, 0.5, 0.3391], ["H", 0.5, 0.8333, 0.3391], ["H", 0.5, 0.3333, 0.3391], ["H", 0.6667, 0.6667, 0.3391], ["H", 0.8333, 0.0, 0.3391], ["H", 0.6667, 0.1667, 0.3391], ["H", 0.8333, 0.5, 0.3391], ["H", 0.0, 0.8333, 0.3391], ["H", 0.0, 0.3333, 0.3391], ["Si", 0.0048, 0.5029, 0.9997], ["Si", 0.1664, 0.8286, 0.9986], ["Si", 0.9965, 0.9995, 0.0006], ["Si", 0.1718, 0.3339, 0.0002], ["Si", 0.3423, 0.6718, 0.9985], ["Si", 0.322, 0.159, 0.0007], ["Si", 0.505, 0.5059, 0.0024], ["Si", 0.6719, 0.8379, 0.0], ["Si", 0.5001, 0.0077, 0.9972], ["Si", 0.6613, 0.3354, 0.9998], ["Si", 0.8348, 0.6672, 0.0013], ["Si", 0.836, 0.1726, 0.0004], ["C", 0.1721, 0.6676, 0.0132], ["C", 0.3317, 0.9975, 0.0125], ["C", 0.162, 0.1651, 0.0148], ["C", 0.3361, 0.5039, 0.0134], ["C", 0.5045, 0.8407, 0.0118], ["C", 0.4937, 0.3307, 0.0139], ["C", 0.6711, 0.6721, 0.015], ["C", 0.8338, 0.0044, 0.0141], ["C", 0.6663, 0.1703, 0.0124], ["C", 0.8338, 0.499, 0.0132], ["C", 0.0027, 0.8345, 0.0132], ["C", 0.0048, 0.3369, 0.0131], ["Si", 0.168, 0.6669, 0.0542], ["Si", 0.3329, 0.9989, 0.054], ["Si", 0.1654, 0.1662, 0.055], ["Si", 0.3333, 0.5008, 0.0545], ["Si", 0.5008, 0.8352, 0.0537], ["Si", 0.4983, 0.3322, 0.0547], ["Si", 0.6678, 0.6682, 0.0552], ["Si", 0.8333, 0.0007, 0.0547], ["Si", 0.666, 0.1669, 0.054], ["Si", 0.8333, 0.4993, 0.0544], ["Si", 0.001, 0.8337, 0.0544], ["Si", 0.0012, 0.3341, 0.0544], ["C", 0.1667, 0.5, 0.0682], ["C", 0.3333, 0.8333, 0.0682], ["C", 0.1667, 1.0, 0.0682], ["C", 0.3333, 0.3333, 0.0682], ["C", 0.5, 0.6667, 0.0682], ["C", 0.5, 0.1667, 0.0682], ["C", 0.6667, 0.5, 0.0682], ["C", 0.8333, 0.8333, 0.0682], ["C", 0.6667, 1.0, 0.0682], ["C", 0.8333, 0.3333, 0.0682], ["C", 0.0, 0.6667, 0.0682], ["C", 0.0, 0.1667, 0.0682], ["Si", 0.1667, 0.5, 0.1092], ["Si", 0.3333, 0.8333, 0.1092], ["Si", 0.1667, 1.0, 0.1092], ["Si", 0.3333, 0.3333, 0.1092], ["Si", 0.5, 0.6667, 0.1092], ["Si", 0.5, 0.1667, 0.1092], ["Si", 0.6667, 0.5, 0.1092], ["Si", 0.8333, 0.8333, 0.1092], ["Si", 0.6667, 1.0, 0.1092], ["Si", 0.8333, 0.3333, 0.1092], ["Si", 0.0, 0.6667, 0.1092], ["Si", 0.0, 0.1667, 0.1092], ["C", 0.1667, 0.6667, 0.1229], ["C", 0.3333, 0.0, 0.1229], ["C", 0.1667, 0.1667, 0.1229], ["C", 0.3333, 0.5, 0.1229], ["C", 0.5, 0.8333, 0.1229], ["C", 0.5, 0.3333, 0.1229], ["C", 0.6667, 0.6667, 0.1229], ["C", 0.8333, 0.0, 0.1229], ["C", 0.6667, 0.1667, 0.1229], ["C", 0.8333, 0.5, 0.1229], ["C", 0.0, 0.8333, 0.1229], ["C", 0.0, 0.3333, 0.1229], ["Si", 0.1667, 0.6667, 0.1639], ["Si", 0.3333, 0.0, 0.1639], ["Si", 0.1667, 0.1667, 0.1639], ["Si", 0.3333, 0.5, 0.1639], ["Si", 0.5, 0.8333, 0.1639], ["Si", 0.5, 0.3333, 0.1639], ["Si", 0.6667, 0.6667, 0.1639], ["Si", 0.8333, 0.0, 0.1639], ["Si", 0.6667, 0.1667, 0.1639], ["Si", 0.8333, 0.5, 0.1639], ["Si", 0.0, 0.8333, 0.1639], ["Si", 0.0, 0.3333, 0.1639], ["C", 1.0, 0.5, 0.1774], ["C", 0.1667, 0.8333, 0.1774], ["C", 0.0, 0.0, 0.1774], ["C", 0.1667, 0.3333, 0.1774], ["C", 0.3333, 0.6667, 0.1774], ["C", 0.3333, 0.1667, 0.1774], ["C", 0.5, 0.5, 0.1774], ["C", 0.6667, 0.8333, 0.1774], ["C", 0.5, 1.0, 0.1774], ["C", 0.6667, 0.3333, 0.1774], ["C", 0.8333, 0.6667, 0.1774], ["C", 0.8333, 0.1667, 0.1774], ["Si", 1.0, 0.5, 0.2185], ["Si", 0.1667, 0.8333, 0.2185], ["Si", 0.0, 0.0, 0.2185], ["Si", 0.1667, 0.3333, 0.2185], ["Si", 0.3333, 0.6667, 0.2185], ["Si", 0.3333, 0.1667, 0.2185], ["Si", 0.5, 0.5, 0.2185], ["Si", 0.6667, 0.8333, 0.2185], ["Si", 0.5, 1.0, 0.2185], ["Si", 0.6667, 0.3333, 0.2185], ["Si", 0.8333, 0.6667, 0.2185], ["Si", 0.8333, 0.1667, 0.2185], ["C", 0.1667, 0.6667, 0.2322], ["C", 0.3333, 0.0, 0.2322], ["C", 0.1667, 0.1667, 0.2322], ["C", 0.3333, 0.5, 0.2322], ["C", 0.5, 0.8333, 0.2322], ["C", 0.5, 0.3333, 0.2322], ["C", 0.6667, 0.6667, 0.2322], ["C", 0.8333, 0.0, 0.2322], ["C", 0.6667, 0.1667, 0.2322], ["C", 0.8333, 0.5, 0.2322], ["C", 0.0, 0.8333, 0.2322], ["C", 0.0, 0.3333, 0.2322], ["H", 0.1667, 0.6667, 0.2554], ["H", 0.3333, 0.0, 0.2554], ["H", 0.1667, 0.1667, 0.2554], ["H", 0.3333, 0.5, 0.2554], ["H", 0.5, 0.8333, 0.2554], ["H", 0.5, 0.3333, 0.2554], ["H", 0.6667, 0.6667, 0.2554], ["H", 0.8333, 0.0, 0.2554], ["H", 0.6667, 0.1667, 0.2554], ["H", 0.8333, 0.5, 0.2554], ["H", 0.0, 0.8333, 0.2554], ["H", 0.0, 0.3333, 0.2554], ["O", 0.3843, 0.1623, 0.8497], ["O", 0.0091, 0.365, 0.6777], ["O", 0.6869, 0.4971, 0.7199], ["Sn", 0.4967, 0.1523, 0.652], ["Si", 0.8346, 0.6567, 0.9312], ["Sn", 0.0624, 0.2127, 0.8278], ["O", 0.1451, 0.4786, 0.7471], ["O", 0.8687, 0.5074, 0.8358], ["Si", 0.4917, 0.6886, 0.7573], ["O", 0.9718, 0.4775, 0.6286], ["O", 0.8594, 0.7971, 0.8049], ["O", 0.0756, 0.0394, 0.83], ["Si", 0.8679, 0.0467, 0.717], ["Si", 0.7133, 0.3633, 0.8359], ["O", 0.8442, 0.0765, 0.8029], ["O", 0.3712, 0.6831, 0.9633], ["O", 0.6946, 0.2577, 0.7232], ["Si", 0.0796, 0.5912, 0.7459], ["O", 0.2289, 0.4142, 0.8849], ["O", 0.2757, 0.1287, 0.9661], ["O", 0.6833, 0.5174, 0.9217], ["O", 0.8404, 0.8029, 0.921], ["O", 0.6617, 0.8013, 0.6309], ["O", 0.8318, 0.0314, 0.9218], ["Si", 0.6583, 0.6569, 0.6447], ["O", 0.8906, 0.029, 0.6832], ["O", 0.0201, 0.5163, 0.9642], ["Si", 0.7801, 0.423, 0.7116], ["Si", 0.0499, 0.3092, 0.7552], ["Si", 0.6201, 0.0956, 0.7354], ["O", 0.6452, 0.3129, 0.6289], ["O", 0.041, 0.0101, 0.6315], ["O", 0.6379, 0.1017, 0.7705], ["O", 0.1767, 0.1929, 0.673], ["O", 0.214, 0.6547, 0.9207], ["O", 0.8448, 0.1889, 0.9656], ["Si", 0.5667, 0.4254, 0.9465], ["Si", 0.2476, 0.7484, 0.6537], ["Si", 0.9718, 0.48, 0.6636], ["O", 0.736, 0.2391, 0.8197], ["O", 0.6367, 0.3425, 0.9645], ["O", 0.8043, 0.6619, 0.6309], ["Si", 0.0861, 0.2692, 0.896], ["O", 0.2735, 0.6923, 0.8252], ["Si", 0.8361, 0.9166, 0.9433], ["O", 0.9814, 0.3081, 0.9155], ["O", 0.838, 0.6634, 0.9663], ["O", 0.3933, 0.5579, 0.7793], ["O", 0.3002, 0.3362, 0.8266], ["O", 0.3282, 0.1656, 0.6275], ["O", 0.5935, 0.8245, 0.7784], ["O", 0.9931, 0.21, 0.7265], ["O", 0.0421, 0.6219, 0.7775], ["Sn", 0.3375, 0.2346, 0.7019], ["O", 0.4585, 0.5987, 0.8543], ["O", 0.6515, 0.3061, 0.8684], ["O", 0.149, 0.3161, 0.6286], ["Si", 0.5871, 0.5624, 0.7103], ["O", 0.4458, 0.6175, 0.9114], ["O", 0.5183, 0.5154, 0.6299], ["O", 0.0985, 0.9641, 0.7789], ["O", 0.1276, 0.2318, 0.7749], ["O", 0.4174, 0.7336, 0.7319], ["Sn", 0.0655, 0.6106, 0.8193], ["O", 0.3585, 0.827, 0.681], ["Si", 0.4056, 0.5037, 0.8837], ["O", 0.4093, 0.3296, 0.9327], ["Sn", 0.7979, 0.8943, 0.7785], ["Si", 0.3509, 0.8239, 0.7168], ["O", 0.1018, 0.412, 0.8194], ["O", 0.1429, 0.1803, 0.9166], ["O", 0.1598, 0.801, 0.9631], ["O", 0.912, 0.2971, 0.7727], ["Si", 0.19, 0.0793, 0.6507], ["Sn", 0.3291, 0.5447, 0.8203], ["O", 0.9337, 0.5084, 0.7273], ["O", 0.9953, 0.1842, 0.8679], ["O", 0.2769, 0.0324, 0.6731], ["O", 0.8305, 0.1554, 0.6302], ["Si", 0.4061, 0.2652, 0.8217], ["O", 0.4622, 0.3854, 0.882], ["O", 0.1877, 0.7436, 0.7293], ["O", 0.1922, 0.3248, 0.965], ["O", 0.9727, 0.6479, 0.9204], ["O", 0.6057, 0.6626, 0.7383], ["O", 0.3131, 0.6734, 0.6318], ["O", 0.4935, 0.0319, 0.9619], ["O", 0.9774, 0.9911, 0.9649], ["Si", 0.7762, 0.1796, 0.7918], ["O", 0.2456, 0.1322, 0.7364], ["O", 0.4507, 0.9953, 0.7262], ["O", 0.5339, 0.5253, 0.9678], ["O", 0.1012, 0.6407, 0.671], ["O", 0.8815, 0.9376, 0.7396], ["Si", 0.4834, 0.2425, 0.8787], ["O", 0.416, 0.4413, 0.7084], ["Sn", 0.992, 0.1996, 0.6573], ["Si", 0.2083, 0.1299, 0.7699], ["Si", 0.2465, 0.2343, 0.9448], ["O", 0.0912, 0.8035, 0.8277], ["O", 0.8171, 0.4436, 0.6771], ["Si", 0.0344, 0.8954, 0.8115], ["O", 0.6874, 0.1648, 0.9203], ["O", 0.3507, 0.1881, 0.7902], ["O", 0.7061, 0.0221, 0.7214], ["O", 0.6456, 0.6495, 0.6794], ["O", 0.1934, 0.8348, 0.6309], ["O", 0.6933, 0.846, 0.9645], ["O", 0.5216, 0.2705, 0.6851], ["Si", 0.8376, 0.1805, 0.9307], ["Si", 0.3833, 0.7105, 0.928], ["O", 0.4959, 0.9961, 0.6302], ["Si", 0.0952, 0.6554, 0.9422], ["Si", 0.5187, 0.0481, 0.9263], ["O", 0.4728, 0.8812, 0.9181], ["O", 0.4458, 0.123, 0.9053], ["O", 0.5814, 0.3746, 0.8191]]}, "definitions": "The barrier for holes is the channel's valence edge less the insulator's, and that for electrons is the insulator's conduction edge less the channel's. By our own rule, the glass's valence edge passes over one filled level for every 20 anions, which in oxides usually puts it 0.2 to 0.7 eV under the highest, and with nitrogen can put it further. Its conduction edge passes over up to as many empty levels that are spread over fewer than ten atoms.", "run_times": ["r²SCAN and HSE06 on the channel's crystal (8 atoms): 8 s on 16 vCPUs (Intel Xeon).", "melt, quench and vibrations of the glass with PET-MAD, 6 runs (120 atoms): 2,360 to 2,807 s each on 4 vCPUs (AMD EPYC).", "r²SCAN relaxation of the glass in the DFT code, 6 runs (120 atoms): 118 to 1,053 s each on 16 vCPUs (AMD EPYC, Intel Xeon).", "levels of the glass in the DFT code, once with HSE06 and twice with dielectric-dependent PBE0, 6 runs (120 atoms): 264 to 503 s each on 16 vCPUs (AMD EPYC, Intel Xeon).", "melt and quench of the insulator on the channel with PET-MAD, 10 runs (285 atoms): 731 to 1,757 s each on 16 vCPUs (AMD EPYC, Intel Xeon).", "r²SCAN relaxation of the stack in the DFT code, 10 runs (381 atoms): 177 to 493 s each on 16 vCPUs (AMD EPYC, Intel Xeon)."]}